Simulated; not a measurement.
{"formula": "LaNi4Ge", "space_group": "Cmmm", "property": "relaxed structure and formation energy", "method": {"name": "r²SCAN", "program": "dft", "known_error": "On alloys and other crystals with few anions or none in our tests, it missed measured formation enthalpies by 0.05 eV per atom and volumes by 1.5% on average. Its competing phases and elements may have used any of our builds. Put on one zero, their energies agreed within 0.13 meV per atom in nine of ten, but about one magnetic run in fifty ended in another state."}, "notes": ["A learned potential took the relaxation's first steps, and DFT finished it. No distortion of lower symmetry was looked for, except any that an order of spins or orbitals brings, so the crystal may be unstable against one.", "The hull is built from a list of measured and predicted phases of these elements, in the same method. Most of those were relaxed by a learned potential and then loosely by DFT, which in a few left the potential's cell as it was.", "In our tests the cohesive energies of 22 transition metals missed by 0.4 eV per atom on average, and a compound carries its elements' errors in proportion.", "The states at the Fermi level are averaged over about 0.1 eV.", "A label such as Ni1 counts that element's sites, in the structure's order.", "The formation energy is relative to double hcp La, ferromagnetic fcc Ni and diamond Ge.", "Our list of phases has no other structure of this formula, so none was compared."], "structure": {"cell": {"a": 5.167, "b": 8.4, "c": 4.019}, "sites": [["La", "2a", 0, 0, 0], ["Ni", "4f", 0.25, 0.25, 0.5], ["Ni", "4i", 0, 0.3337, 0], ["Ge", "2c", 0.5, 0, 0.5]], "relaxed_in": "r²SCAN", "before_relaxation": {"source": "a guess, made by putting other elements into another crystal's structure, and relaxing or resizing it with learned potentials", "space_group": "Cmmm", "cell": {"a": 5.174, "b": 8.393, "c": 4.012}, "sites": [["La", "2a", 0, 0, 0], ["Ni", "4f", 0.25, 0.25, 0.5], ["Ni", "4i", 0, 0.3346, 0], ["Ge", "2c", 0.5, 0, 0.5]]}}, "values": {"formation_energy_eV_per_atom": -0.419, "energy_above_hull_meV_per_atom": 0, "cohesive_energy_eV_per_atom": 4.82, "band_gap_eV": 0.0, "states_at_fermi_level_per_eV_per_atom": 0.71, "unenhanced_sommerfeld_coefficient_mJ_per_K2_per_mol_of_atoms": 1.68, "density_g_per_cm3": 8.5, "volume_Å3_per_atom": 14.54, "magnetic_order": "none", "dimensions_of_bonding": 3, "is_polar": false, "nearest_neighbours_Å": {"Ni–Ge": 2.45, "La–Ni": 2.8}, "neighbours": {"La": "14 Ni (2 at 2.80, 4 at 2.94 and 8 at 3.18 Å), 4 Ge at 3.27 Å and 2 La at 4.02 Å", "Ni1": "2 Ge at 2.47 Å, 6 Ni (4 at 2.49 and 2 at 2.58 Å) and 4 La at 3.18 Å", "Ni2": "2 Ge at 2.45 Å, 7 Ni (4 at 2.49, 1 at 2.79 and 2 at 2.94 Å) and 3 La (1 at 2.80 and 2 at 2.94 Å)", "Ge": "8 Ni (4 at 2.45 and 4 at 2.47 Å) and 4 La at 3.27 Å [icosahedron]"}, "lowest_mixture_of_other_formulas": [{"formula": "La2Ni9Ge", "space_group": "Cmmm", "share_of_atoms": 0.714, "formation_energy_eV_per_atom": -0.328, "structure_is_by_analogy": true}, {"formula": "LaNi2Ge2", "space_group": "I4/mmm", "share_of_atoms": 0.179, "formation_energy_eV_per_atom": -0.701, "structure_is_from": "the Materials Project"}, {"formula": "LaNi5Ge3", "space_group": "Cmcm", "share_of_atoms": 0.107, "formation_energy_eV_per_atom": -0.518, "structure_is_from": "Alexandria"}], "energy_above_that_mixture_meV_per_atom": -4}, "notes_on_the_results": {"notes": ["The relaxed crystal is itself among the listed phases, one built by analogy with a form of LaNi₄Si.", "No lower state came from starting with parallel or opposed spins."]}, "run_times": {"relaxation_and_ground_state": ["The learned potential PET-OMat, first guess at the structure, which DFT may not use (6 atoms): 5 s on 4 vCPUs (AMD EPYC).", "r²SCAN single point, 10 runs: from 7 s (6 atoms, 360 k-points, light settings) to 37 s (6 atoms, 360 k-points, spin-polarised, light settings) on 4 vCPUs (Intel Xeon), summing to 3.2 min.", "r²SCAN single point (12 atoms, 180 k-points, spin-polarised, light settings): 8 s on 16 vCPUs (Intel Xeon).", "r²SCAN relaxation (6 atoms, 420 k-points, 6 steps): 15 s on 4 vCPUs (Intel Xeon).", "r²SCAN single point with band energies (6 atoms, 512 k-points, bands at 394 k-points): 8 s on 16 vCPUs (Intel Xeon).", "Together these used 18 vCPU-minutes."]}}